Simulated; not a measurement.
{"step": "CH2CCH* + O* → CHCCH* + OH*", "face": "Ru(10-11)", "about": "Part of a network of reactions for the thermal atomic layer deposition of Ru on itself. The slab was cut from the crystal at rev-vdW-DF2's lattice (a = 2.711, c = 4.276 Å), and is 6.5 Å thick, with its lowest 50% of atoms held. In rev-vdW-DF2 its surface energy is 10% above that of the lowest face that was tried, (0001). In rev-vdW-DF2's tests of this slab with Cl, CO and an adatom, a finer k-mesh than the energies' moved an energy of adsorption by up to 0.02 eV (1.0%), a wider cell (where the site was the same) by 0.008 eV (0.4%), and more held layers by 0.09 eV (4.8%), where the percentages are of those energies' mean size.", "method": "Plane-wave PAW DFT in our DFT code. rev-vdW-DF2 made the structures and vibrations, from starts that learned potentials proposed, and r²SCAN+rVV10, optB88-vdW and RPBE are single points on those structures. optB88-vdW is close kin to rev-vdW-DF2, so their agreement shows little, and RPBE has no dispersion, so it binds large fragments too weakly. A star marks what is adsorbed. Each fragment is alone in its cell on a clean face, where a film that grows is crowded and rough. Energies are electronic, with no zero-point energy unless they say so. The slab is Ru56, with its lowest 28 atoms held, in a cell of 0.93 nm² by 22.5 Å, with a dipole correction. Its k-mesh is 2×2 shifted for structures and 3×3 for energies, which are extrapolated from a Gaussian smearing of 0.2 eV. Each energy had a search for lower electronic states. rev-vdW-DF2's also tested for a magnet, and the other methods have spin only where it found one. Wavenumbers are with the slab held still, so by the reduced mass the stretch of a bond to one of its atoms is too low, by up to about half where that atom is much the lighter. Reactants and products are each at their lowest found, and apart, from runs that aren't among those timed here. Atoms count as bonded within 1.22 times the sum of their covalent radii plus 0.1 Å, and hollows of different stacking aren't told apart.", "search": "The learned potential PET-MAD began 18 scans and 40 guesses with the bonds half made, and refined the lowest, which it also tried at 24 other places. Another learned potential climbed from 32 copies of the lowest tops. DFT tried 4 of the lowest paths, and a lower one may exist. Moves between sites and conformers are taken to be faster than the step. One calculator jumped between all these structures, which is the likely cause of any warning on its trajectory's energy.", "known_errors": ["Against 15 barriers of small molecules on Ru, Rh, Ir and NiAl, derived from measurements (three are those of functionals that match molecular beams, one of them RPBE), the mean absolute error was 0.41 eV (46% of the mean size) in rev-vdW-DF2, 0.50 (55%) in r²SCAN+rVV10, 0.35 (39%) in optB88-vdW and 0.16 (18%) in RPBE. On average rev-vdW-DF2 put the 7 from the gas 0.56 eV (77%) too low, the 5 splittings on the surface 0.29 eV (31%) too low and the 3 recombinations 0.28 eV (22%) too high. In rev-vdW-DF2, 29 differences between them of over 0.2 eV (0.87 on average) were 58% off, and 86% had the right sign. So rev-vdW-DF2 missed our pass mark (0.2 eV and 25%, with differences under 50% off and 85% right in sign). RPBE met it. Trends between faces are barely tested. No measured case had a halogen, a precursor or a large ligand, or was on Mo or a silicide.", "A random 162 steps were searched again on PET-MAD alone, about three times as hard and from another seed. In rev-vdW-DF2 its top was over 0.1 eV lower (about 14% of a typical barrier) in 24, and that much higher in 11. Only 10 of the lower ones were converged saddles that lead to the products, and those were at most 0.5 eV lower.", "As a test of the program alone, VASP made r²SCAN+rVV10 single points on the same structures for 1099 steps of smaller fragments without spin. Its barriers differed from our DFT code's by a mean 0.004 eV (0.6% of their mean size), and by at most 0.03."], "outcome": "The top is a saddle that was converged on DFT's forces, with a negative curvature along its mode. DFT relaxations from its two sides gave the structures before and after it. Those could stop at 0.05 eV/Å, so either may be a shelf and no true minimum.", "top_above_the_reactants_eV": {"rev-vdW-DF2": 1.46, "r²SCAN+rVV10": 1.53, "optB88-vdW": 1.49, "RPBE": 1.46, "range": "0.07 eV, 5% of their mean size (0.07 eV without RPBE)"}, "reaction_energy_eV": {"rev-vdW-DF2": 0.18, "r²SCAN+rVV10": 0.11, "optB88-vdW": 0.23, "RPBE": 0.24, "range": "0.13 eV, 68% of their mean size (0.12 eV without RPBE)", "signs": "agree"}, "rates": {"about": "By transition-state theory, at kT/h over the highest in free energy of the top and the two sides, with no tunnelling, diffusion or count of equivalent paths. Where two fragments meet, a constant is per site, and is to be multiplied by both coverages. The adsorbate's atoms vibrate harmonically on a rigid slab, with imaginary modes and those under 50 cm⁻¹ raised to that, which understates the entropy of what is loosely bound.", "°C": [200, 300, 400], "forward": {"rev-vdW-DF2_zero_point_change_to_the_top_eV": -0.13, "rev-vdW-DF2_prefactor_over_the_top_at_300_°C_per_s": "8.8e+12", "log10_rate_constant_per_s": {"rev-vdW-DF2": [-1.3, 1.3, 3.1], "r²SCAN+rVV10": [-2.0, 0.7, 2.6], "optB88-vdW": [-1.6, 1.0, 2.8], "RPBE": [-1.2, 1.3, 3.1], "range": [0.8, 0.6, 0.5], "range_without_RPBE": [0.7, 0.6, 0.5]}}, "backward": {"rev-vdW-DF2_zero_point_change_to_the_top_eV": -0.11, "rev-vdW-DF2_prefactor_over_the_top_at_300_°C_per_s": "2.9e+12", "log10_rate_constant_per_s": {"rev-vdW-DF2": [0.0, 2.2, 3.7], "r²SCAN+rVV10": [-1.4, 1.0, 2.7], "optB88-vdW": [0.2, 2.3, 3.8], "RPBE": [0.7, 2.7, 4.2], "range": [2.1, 1.7, 1.5], "range_without_RPBE": [1.6, 1.3, 1.1]}}}, "in_rev-vdW-DF2": {"apart": {"CH2CCH*": "C to 2 Ru (×3)", "O*": "O to 3 Ru", "CHCCH*": "C to 2 Ru (×2); C to 3 Ru", "OH*": "O to 3 Ru"}, "along_the_path": {"before": {"eV_against_the_top_on_the_structures_mesh": -1.12, "parting_C4–H6_Å": 1.12, "forming_H6–O7_Å": 2.84, "bonded": "C to 2 Ru (×2); C to 1 Ru; O to 4 Ru"}, "top": {"eV_against_the_top_on_the_structures_mesh": 0.0, "parting_C4–H6_Å": 1.4, "forming_H6–O7_Å": 1.31, "bonded": "C to 2 Ru (×3); H to 1 Ru; O to 2 Ru"}, "after": {"eV_against_the_top_on_the_structures_mesh": -1.0, "parting_C4–H6_Å": 2.57, "forming_H6–O7_Å": 0.98, "bonded": "C to 2 Ru (×3); O to 2 Ru"}}, "at_the_top": {"bonds_to_the_slab_Å": {"C1–Ru(s)": [2.09, 2.12], "C3–Ru(s)": [2.06, 2.17], "C4–Ru(s)": [2.22, 2.23], "H6–Ru(s)": [1.96], "O7–Ru(s)": [1.94, 2.1]}, "own_bonds_Å": {"C1–H2": 1.1, "C1–C3": 1.42, "C3–C4": 1.42, "C4–H5": 1.1, "C4–H6": 1.4}, "bader_charge_e": -1.35, "bader_charges_e": {"C1": -0.31, "H2": 0.07, "C3": -0.28, "C4": -0.38, "H5": 0.07, "H6": 0.37, "O7": -0.89}, "work_function_eV": {"clean": 5.2, "with_it": 4.94}, "d_band_centre_of_the_bonded_atoms_when_clean_eV": -1.38, "largest_move_of_a_slab_atom_Å": 0.14, "wavenumbers_cm-1": "1585i 182 232 272 338 369 390 449 472 522 586 636 735 897 972 1029 1089 1300 1393 2962 2996", "structure_Å": "C1 0.00 0.00 1.46; H2 -0.45 0.04 2.47; C3 1.41 -0.05 1.25; C4 2.64 0.52 1.67; H5 2.74 1.21 2.52; H6 3.53 -0.55 1.85; O7 4.45 -1.42 1.51; Ru(s) -0.74 1.44 0.09; Ru(s) -0.77 -1.36 0.08; Ru(s) 1.95 1.40 -0.26; Ru(s) 1.85 -1.31 -0.32; Ru(s) 4.16 0.11 0.11; Ru(s) 4.09 -2.70 0.09"}}, "run_times": ["a search for a fragment's poses with the learned potential PET-MAD (62 atoms): 305 s on 16 vCPUs (Intel Xeon).", "a search for a step's saddles with the learned potential PET-MAD (63 atoms): 691 s on 16 vCPUs (AMD EPYC).", "rev-vdW-DF2 search for a saddle and its ends in our DFT code, with the learned potential PET-MAD choosing the steps, 2 runs (63 atoms): 271 to 614 s each on 16 vCPUs (AMD EPYC).", "rev-vdW-DF2 relaxation of a slab in our DFT code (56 atoms): 27 s on 16 vCPUs (AMD EPYC).", "rev-vdW-DF2 single point on a slab in our DFT code, with a search for lower electronic states, 3 runs (56 to 63 atoms): 19 to 273 s each on 16 vCPUs (AMD EPYC).", "r²SCAN+rVV10 single point on a slab in our DFT code, with a search for lower electronic states, 2 runs (56 to 63 atoms): 134 to 445 s each on 16 vCPUs (AMD EPYC, Intel Xeon).", "optB88-vdW single point on a slab in our DFT code, with a search for lower electronic states, 2 runs (56 to 63 atoms): 45 to 46 s each on 16 vCPUs (AMD EPYC).", "RPBE single point on a slab in our DFT code, with a search for lower electronic states, 2 runs (56 to 63 atoms): 65 to 104 s each on 16 vCPUs (Intel Xeon).", "searches for saddles and their ends with a learned potential, and not DFT (63 atoms): 5 s on one shared H100.", "rev-vdW-DF2 force constants of an adsorbate by finite differences in our DFT code, 2 runs (63 atoms): 177 to 479 s each on 16 vCPUs (AMD EPYC, Intel Xeon)."]}